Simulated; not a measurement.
{"formula": "Y4AgSe2S", "space_group": "P2/m", "property": "optical response and colour of a metal", "method": {"name": "r²SCAN", "program": "dft", "known_error": "In our tests on 21 metals, its reflectance near 633 nm missed the measured one by 4 percentage points in the median, but by 19 to 28 in copper, TiN and AuAl₂, and in an earlier test by 38 in VN."}, "notes": ["The spectrum is that of independent particles, without local fields or spin–orbit coupling. The free electrons' damping isn't calculated, but taken as 0.1 eV. The transitions between bands are smeared by 0.1 eV, and their lifetimes, which would smooth peaks and dips, are left out.", "A reflectance is a flat surface's at normal incidence, and the colour is that of its mirror reflection in daylight. They and ε are means over polarisations. The film is free-standing and has that mean ε, and the sunlight is AM1.5G. The sphere is far smaller than the wavelength, and a value for a range is a mean over photon energy.", "The lowest plasmon is taken as the first energy at which ε₁ rises through zero with an ε₂ under 2, or under 5 if that zero is sharp. The strongest peak of energy loss can lie far higher. Over 8 eV ε₁ often grazes zero, so the plasmon can be many eV wide, and another zero could have counted. Its energy hasn't been tested against measurement."], "structure": {"cell": {"a": 7.084, "b": 4.001, "c": 7.124, "beta": 108.86}, "sites": [["Ag", "1a", 0, 0, 0], ["Y", "2m", 0.2399, 0, 0.74], ["Y", "2n", 0.2454, 0.5, 0.2539], ["Se", "1e", 0.5, 0.5, 0], ["Se", "1g", 0.5, 0, 0.5], ["S", "1f", 0, 0.5, 0.5]], "relaxed_in": "r²SCAN", "starting_structure": "a calculated one from the Alexandria database"}, "values": {"unscreened_plasma_energy_of_free_electrons_eV": 3.12, "least_unscreened_plasma_energy_over_polarisations_eV": 2.76, "polarisation_of_plasmon_and_onset": "in the direction in which the crystal conducts best", "lowest_plasmon_eV": 12.81, "interband_onset_eV": null, "reflectance_percent": {"450 nm": 32, "550 nm": 42, "633 nm": 47, "650 nm": 48}, "permittivity_at_633_nm": {"ε1": -2.1, "ε2": 10}, "interband_ε2": {"0.5 eV": 36, "0.75 eV": 27, "1 eV": 27, "1.25 eV": 18, "1.5 eV": 13, "2 eV": 9.4, "3 eV": 5.0, "5 eV": 5.8}, "plasmonic_quality_−ε1/ε2_at_633_nm": 0.21, "colour_CIELAB": {"L*": 71, "a*": -1, "b*": 13, "C*": 13}, "sunlight_absorbed_by_an_opaque_piece_percent": 50, "daylight_through_a_10_nm_film_percent": 46, "width_of_hyperbolic_range_eV": 0.0, "absorption_of_a_small_sphere_in_water_um2_per_um3": {"400 to 700 nm": 30, "700 to 1350 nm": 9.5}, "mean_interband_ε2_from_800_to_2500_nm": 23}, "ground_state": {"method": "r²SCAN", "program": "dft", "energy_above_hull_meV_per_atom": 52, "magnetic_order": "none"}, "notes_on_the_results": {"notes": ["The free electrons' plasma energy is 3.12 eV (3.6 at 36° from a, 3.0 along b and 2.8 at 17° from c). The plasmon is given for light polarised in the direction in which the crystal conducts best. That polarisation's ε₁ first rises through zero at 2.77 eV, but with an ε₂ of 4.4 that is too damped to count as a plasmon. With such a loss a zero counts only if its width is under a fifth of its energy, and this one's width is 0.97 eV. The lowest zero that is sharp, or has little loss, is the plasmon at 12.81 eV.", "Up to 8 eV, the mean ε₂ of the transitions between bands has a local peak of 7.1 at 6.7 eV. For light polarised in the direction in which the crystal conducts best, the ε₂ of the transitions between bands is already over 1 at 0.3 eV, the lowest energy that is looked at, so no onset is given. A clear window, in which it stays under 1 just above the plasmon, is looked for only where the plasmon lies under 5 eV.", "At 633 nm, depending on the polarisation, the reflectance runs from 42 to 50%, a contrast of 7 points by the unrounded values.", "Between 0.5 and 5 eV, a small sphere of it in water absorbs with its most prominent peak at 2.72 eV, where its cross-section for each volume is 38 μm² per μm³ and ε is −0.44 + 4.7i for the polarisation that absorbs most. The sphere's plasmon needs ε₁ near −3.5 and a small ε₂.", "From 6.81 eV to 7.56 eV, ε₁ is negative for one polarisation and positive for another, and that is the widest of several such stretches. But to count as hyperbolic it has to be larger in size than ε₂ in both, and no such range is 0.05 eV wide. Within that stretch it comes nearest at 7.23 eV, where ε is −0.52 + 6.2i at 25° from c and 0.56 + 6.8i at 44° from a."]}, "run_times": {"this_property": ["r²SCAN single point with independent-particle optics (8 atoms, 324 k-points, 126 bands, k·p interpolation between the k-points): 2.2 min on 4 vCPUs (AMD EPYC)."]}}